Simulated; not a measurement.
{"material": "amorphous Nb₀.₅Sc₀.₅O₁.₂₂N₀.₅₂ on GaN", "family": "amorphous insulators on GaN and silicon carbide", "design": {"channel": "GaN", "host": "Sc", "guest": "Nb", "share": 0.5, "nitrogen": 0.3}, "what": "one cell of amorphous Nb₀.₅Sc₀.₅O₁.₂₂N₀.₅₂", "formula": "Nb19Sc19N20O46", "method": "Quenched from the melt with the learned potential PET-MAD, which also gave the vibrations, and relaxed with its cell in r²SCAN (our DFT code). The gap with vibrations is from one snapshot, so its difference from the gap at rest is noisy. A gap is at Γ. It passes over one filled level for every 20 anions, and up to as many empty ones that are spread over fewer than ten atoms. The optical permittivity is from r²SCAN in VASP.", "check_against_measurements": {"summary": "Barriers for holes were compared with 18 photoemission values from three groups, mostly of simple oxides on GaN. A change of insulator within one group's values was 0.63 eV off, against 1.03 eV for predicting no change, but among the metal oxides alone it was hardly better than predicting no change. Barriers for electrons failed the same check (1.6 eV off, no better than no change), and oxynitrides, the interface's own dipole and the other properties are unchecked.", "properties": {"barrier for holes": {"bar": "missed, with an error in a change of 0.63 eV, where 0.5 was allowed and predicting no change gives 1.03", "least_change_taken_as_resolved": "0.65 eV"}}, "failed": {"barrier for electrons": "an error in a change of 1.63 eV, against a bar of 0.50 and 1.60 for predicting no change"}}, "caveats": ["The hybrid's gaps of these glasses can miss those of real films by about 2 eV either way. Silica's is 9.9 eV against a measured 8.9 (Afanas'ev and Stesmans, 2000), and MgO's barriers on GaN are 2.3 eV for holes and 0.1 for electrons, against a measured 1.2 and 2.8 (Supardan and colleagues, 2019)."], "caution": "Some of these results are doubtful; see the notes after them.", "quench_ps": 14.1, "partly_crystallised": false, "gap_ev": {"r2scan": 2.746, "hse06": 3.572, "dielectric_dependent_pbe0": 3.746, "dielectric_dependent_pbe0_with_vibrations": 3.558}, "cations": {"Nb": {"anions_around": 5.211, "median_bond_angstrom": 1.985}, "Sc": {"anions_around": 5.947, "median_bond_angstrom": 2.128}}, "largest_force_left_ev_angstrom": 0.054, "structure_from_learned_potential": {"lattice_angstrom": [[11.212, 0.0, 0.0], [0.0, 11.212, 0.0], [0.0, 0.0, 11.212]], "sites_fractional": [["N", 0.2121, 0.6552, 0.7989], ["Nb", 0.704, 0.3226, 0.5061], ["Nb", 0.5572, 0.602, 0.8545], ["O", 0.9764, 0.9164, 0.1157], ["Nb", 0.3778, 0.7295, 0.4132], ["O", 0.9813, 0.3885, 0.6691], ["O", 0.5776, 0.8578, 0.1054], ["Nb", 0.8106, 0.1314, 0.9055], ["O", 0.1987, 0.7191, 0.3758], ["O", 0.0327, 0.6865, 0.6021], ["Sc", 0.5964, 0.2873, 0.7559], ["O", 0.2425, 0.508, 0.241], ["N", 0.2017, 0.9328, 0.8582], ["O", 0.666, 0.4654, 0.8647], ["Sc", 0.1035, 0.2801, 0.7256], ["Nb", 0.1548, 0.5325, 0.9186], ["O", 0.2166, 0.0175, 0.1241], ["O", 0.5611, 0.7199, 0.4596], ["Sc", 0.7503, 0.1547, 0.2694], ["O", 0.2198, 0.423, 0.778], ["O", 0.8539, 0.2939, 0.2079], ["Nb", 0.0277, 0.9954, 0.7451], ["N", 0.7011, 0.5796, 0.2507], ["O", 0.2194, 0.2959, 0.5683], ["N", 0.0139, 0.4274, 0.9195], ["O", 0.0766, 0.6496, 0.0266], ["O", 0.5734, 0.2328, 0.5803], ["O", 0.3784, 0.3316, 0.3541], ["O", 0.6279, 0.2286, 0.1309], ["O", 0.4905, 0.4153, 0.1425], ["Sc", 0.6335, 0.3729, 0.0261], ["Sc", 0.0558, 0.0672, 0.1921], ["Sc", 0.5807, 0.0398, 0.0937], ["O", 0.9975, 0.4497, 0.1813], ["O", 0.1594, 0.8941, 0.6307], ["N", 0.0868, 0.2642, 0.3637], ["O", 0.8992, 0.0427, 0.2944], ["Sc", 0.4052, 0.2987, 0.5377], ["N", 0.4415, 0.7719, 0.8201], ["Nb", 0.9556, 0.3342, 0.0543], ["O", 0.7474, 0.3464, 0.6691], ["O", 0.4226, 0.5186, 0.8602], ["N", 0.341, 0.738, 0.5896], ["N", 0.8076, 0.3001, 0.9592], ["O", 0.3353, 0.1266, 0.4546], ["Sc", 0.443, 0.8031, 0.0039], ["Nb", 0.9515, 0.367, 0.3405], ["O", 0.6911, 0.8143, 0.7236], ["Sc", 0.8563, 0.4299, 0.803], ["Sc", 0.6012, 0.9166, 0.3993], ["Nb", 0.8914, 0.8599, 0.2824], ["O", 0.4109, 0.1451, 0.1856], ["Sc", 0.3521, 0.5475, 0.6802], ["Sc", 0.3223, 0.0258, 0.2942], ["N", 0.0462, 0.5035, 0.4032], ["Nb", 0.4921, 0.2769, 0.2442], ["O", 0.8623, 0.5877, 0.7358], ["O", 0.15, 0.0276, 0.3509], ["Sc", 0.9061, 0.0457, 0.4924], ["Sc", 0.2157, 0.4239, 0.4069], ["N", 0.2537, 0.198, 0.8774], ["N", 0.4076, 0.877, 0.3527], ["N", 0.9812, 0.1204, 0.8462], ["N", 0.7332, 0.8145, 0.2926], ["Sc", 0.5295, 0.7748, 0.6439], ["Nb", 0.6864, 0.603, 0.416], ["O", 0.8404, 0.2301, 0.4376], ["O", 0.5402, 0.5962, 0.6823], ["Nb", 0.3441, 0.3379, 0.881], ["O", 0.8059, 0.6672, 0.5158], ["O", 0.3148, 0.6988, 0.0785], ["Nb", 0.1662, 0.1552, 0.4762], ["Nb", 0.3725, 0.5592, 0.1422], ["Sc", 0.9375, 0.5366, 0.5659], ["Nb", 0.1067, 0.7943, 0.5046], ["Nb", 0.2786, 0.7969, 0.7538], ["Nb", 0.2679, 0.044, 0.9607], ["N", 0.0641, 0.1147, 0.607], ["N", 0.7606, 0.0514, 0.0359], ["N", 0.5468, 0.6366, 0.0327], ["O", 0.4271, 0.9929, 0.9827], ["Nb", 0.9592, 0.7771, 0.0142], ["O", 0.0497, 0.2039, 0.0785], ["N", 0.9727, 0.8674, 0.4372], ["Sc", 0.6903, 0.988, 0.6577], ["N", 0.2717, 0.4473, 0.0077], ["N", 0.8062, 0.7159, 0.0293], ["O", 0.6065, 0.4624, 0.4809], ["O", 0.9641, 0.8254, 0.8527], ["Nb", 0.6765, 0.7089, 0.1377], ["O", 0.6097, 0.0389, 0.2692], ["O", 0.9641, 0.7211, 0.2223], ["O", 0.8231, 0.4491, 0.4438], ["O", 0.4369, 0.6228, 0.2829], ["Sc", 0.084, 0.5971, 0.2451], ["O", 0.5432, 0.9373, 0.5756], ["O", 0.7356, 0.0169, 0.4837], ["Sc", 0.8568, 0.7606, 0.6995], ["O", 0.622, 0.2649, 0.3549], ["O", 0.4257, 0.3452, 0.7143], ["O", 0.3373, 0.4879, 0.5184], ["O", 0.5084, 0.2891, 0.9235], ["O", 0.682, 0.1229, 0.7864], ["N", 0.886, 0.954, 0.6643]]}, "structure_after_r2scan": {"lattice_angstrom": [[11.214, 0.172, -0.007], [0.172, 11.425, 0.111], [-0.007, 0.111, 10.905]], "sites_fractional": [["N", 0.2155, 0.6544, 0.8041], ["Nb", 0.701, 0.3233, 0.5043], ["Nb", 0.5545, 0.6063, 0.8632], ["O", 0.9842, 0.9107, 0.1177], ["Nb", 0.3766, 0.7321, 0.4059], ["O", 0.9778, 0.3853, 0.6655], ["O", 0.5771, 0.867, 0.1023], ["Nb", 0.8139, 0.1226, 0.9026], ["O", 0.2, 0.7245, 0.3692], ["O", 0.0429, 0.6768, 0.5934], ["Sc", 0.5959, 0.2779, 0.7578], ["O", 0.2435, 0.5118, 0.239], ["N", 0.2104, 0.9328, 0.8607], ["O", 0.6782, 0.4844, 0.8852], ["Sc", 0.1063, 0.2823, 0.7302], ["Nb", 0.1502, 0.5262, 0.915], ["O", 0.2226, 0.0126, 0.1254], ["O", 0.5623, 0.7221, 0.4574], ["Sc", 0.7483, 0.152, 0.2663], ["O", 0.2208, 0.4265, 0.7752], ["O", 0.8452, 0.297, 0.2028], ["Nb", 0.028, 0.9954, 0.7526], ["N", 0.7034, 0.588, 0.2505], ["O", 0.2194, 0.2892, 0.574], ["N", 0.0154, 0.4168, 0.9134], ["O", 0.0686, 0.6406, 0.0275], ["O", 0.5739, 0.2293, 0.5807], ["O", 0.3775, 0.3286, 0.354], ["O", 0.6271, 0.2235, 0.128], ["O", 0.4952, 0.4169, 0.1412], ["Sc", 0.6465, 0.3703, 0.0304], ["Sc", 0.0586, 0.0581, 0.1935], ["Sc", 0.5799, 0.045, 0.0855], ["O", 0.9931, 0.4428, 0.1725], ["O", 0.154, 0.8885, 0.6349], ["N", 0.0846, 0.262, 0.3645], ["O", 0.9002, 0.0422, 0.294], ["Sc", 0.4014, 0.2933, 0.5405], ["N", 0.4434, 0.7708, 0.8235], ["Nb", 0.9566, 0.3227, 0.0494], ["O", 0.739, 0.3473, 0.6751], ["O", 0.4265, 0.5171, 0.8725], ["N", 0.3403, 0.7372, 0.5871], ["N", 0.8084, 0.2912, 0.9491], ["O", 0.3368, 0.1256, 0.456], ["Sc", 0.4367, 0.8104, 0.0089], ["Nb", 0.949, 0.365, 0.3383], ["O", 0.6947, 0.8124, 0.7134], ["Sc", 0.8529, 0.4325, 0.8012], ["Sc", 0.5977, 0.9198, 0.3961], ["Nb", 0.8917, 0.8617, 0.286], ["O", 0.4031, 0.1552, 0.1742], ["Sc", 0.3543, 0.546, 0.6801], ["Sc", 0.326, 0.0308, 0.2923], ["N", 0.0425, 0.4972, 0.3956], ["Nb", 0.4895, 0.2756, 0.2389], ["O", 0.8695, 0.5917, 0.7363], ["O", 0.1531, 0.0256, 0.356], ["Sc", 0.9022, 0.0479, 0.4974], ["Sc", 0.2147, 0.4207, 0.4024], ["N", 0.2578, 0.2042, 0.8743], ["N", 0.4073, 0.8763, 0.3417], ["N", 0.991, 0.1116, 0.866], ["N", 0.7333, 0.8241, 0.288], ["Sc", 0.5308, 0.7753, 0.6423], ["Nb", 0.6856, 0.6008, 0.4183], ["O", 0.8385, 0.2291, 0.4395], ["O", 0.5409, 0.5978, 0.6866], ["Nb", 0.3471, 0.3405, 0.8846], ["O", 0.8101, 0.6663, 0.5121], ["O", 0.3092, 0.7, 0.0757], ["Nb", 0.1659, 0.1536, 0.4792], ["Nb", 0.3757, 0.5632, 0.1373], ["Sc", 0.9407, 0.5354, 0.5616], ["Nb", 0.1094, 0.7931, 0.5029], ["Nb", 0.2779, 0.7944, 0.7556], ["Nb", 0.2688, 0.0494, 0.9583], ["N", 0.0638, 0.1134, 0.6124], ["N", 0.7672, 0.053, 0.0432], ["N", 0.5425, 0.6496, 0.0424], ["O", 0.429, 0.0009, 0.9739], ["Nb", 0.9612, 0.7776, 0.013], ["O", 0.0605, 0.2022, 0.0897], ["N", 0.9661, 0.8688, 0.4495], ["Sc", 0.6826, 0.9885, 0.6587], ["N", 0.2671, 0.4455, 0.0111], ["N", 0.8057, 0.7278, 0.0226], ["O", 0.6035, 0.4618, 0.4771], ["O", 0.9751, 0.8225, 0.8476], ["Nb", 0.6788, 0.7221, 0.1371], ["O", 0.5979, 0.0474, 0.2687], ["O", 0.9625, 0.7214, 0.2287], ["O", 0.8212, 0.4465, 0.446], ["O", 0.4357, 0.6181, 0.2852], ["Sc", 0.0776, 0.5887, 0.2297], ["O", 0.537, 0.9371, 0.5742], ["O", 0.7327, 0.0163, 0.481], ["Sc", 0.8604, 0.7597, 0.6866], ["O", 0.6215, 0.2657, 0.3529], ["O", 0.4279, 0.35, 0.7153], ["O", 0.3293, 0.4817, 0.5208], ["O", 0.5131, 0.2939, 0.9271], ["O", 0.6722, 0.115, 0.7941], ["N", 0.8774, 0.9702, 0.6824]]}, "notes_on_the_results": {"known_limit": "Against 12 measured cases on GaN and SiC, ten of this method's conduction edges were within about 0.8 eV, as often high as low. MgO's was about 3 eV too low, and that of an oxide of Al and Ti 1.5 eV too high. So a change in the barrier for electrons between insulators was no better than predicting none. "}, "run_times": ["r²SCAN and HSE06 on the channel's crystal in our DFT code (4 atoms): 11 s on 16 vCPUs (Intel Xeon).", "melt, quench and vibrations of the glass with PET-MAD, 6 runs (104 atoms): 2,026 to 2,110 s each on 4 vCPUs (AMD EPYC).", "r²SCAN relaxation of the glass in our DFT code, 6 runs (104 atoms): 178 to 397 s each on 16 vCPUs (AMD EPYC, Intel Xeon).", "levels of the glass in our DFT code, once with HSE06 and twice with dielectric-dependent PBE0, 6 runs (104 atoms): 234 to 403 s each on 16 vCPUs (AMD EPYC, Intel Xeon).", "melt and quench of the insulator on the channel with PET-MAD, 10 runs (291 atoms): 826 to 1,740 s each on 16 vCPUs (AMD EPYC, Intel Xeon).", "r²SCAN relaxation of the stack in our DFT code, 10 runs (381 atoms): 379 to 736 s each on 16 vCPUs (AMD EPYC, Intel Xeon)."]}